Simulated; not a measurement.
{"formula": "TiNb14Mo", "space_group": "Cmmm", "property": "Bader charges", "method": {"name": "r²SCAN, with Bader's analysis of the density", "program": "our DFT code", "known_error": "In our tests on over 100 crystals, our DFT code's and VASP's mean charges of an element differed by 0.01 e in the median, and by about 0.3 e at most, in perchlorates, where our DFT code's match a calculation with all the electrons."}, "notes": ["A Bader charge is not an oxidation state: in a salt it's usually smaller, and in an alloy it also counts how the atoms share the space.", "Our own script averages the atoms' charges, and gives any maximum of the density on a bond between two like atoms of a non-metal or metalloid to those atoms.", "Electrons between the atoms, as in an electride, count as an atom's unless the density has a maximum there."], "caution": "The crystal's structure or ground state is in some doubt; see the notes after the results.", "values": {"mean_charges_e": {"Ti": 0.93, "Nb": -0.01, "Mo": -0.85}, "mean_basin_volumes_Å3": {"Ti": 11.8, "Nb": 18.0, "Mo": 20.1}}, "structure": {"cell": {"a": 6.589, "b": 9.285, "c": 9.299}, "sites": [["Ti", "2a", 0, 0, 0], ["Nb", "2c", 0.5, 0, 0.5], ["Nb", "2d", 0, 0, 0.5], ["Nb", "4e", 0.25, 0.25, 0], ["Nb", "4f", 0.25, 0.25, 0.5], ["Nb", "8n", 0, 0.2455, 0.2469], ["Nb", "8o", 0.2569, 0, 0.2445], ["Mo", "2b", 0.5, 0, 0]], "relaxed_in": "r²SCAN", "starting_structure": "a calculated one from the Alexandria database"}, "ground_state": {"method": "r²SCAN", "program": "our DFT code", "energy_above_hull_meV_per_atom": 11, "magnetic_order": "antiferromagnetic", "kind_of_order_is_decided_in_this_method": false}, "notes_on_the_results": {"notes": ["The remaining notes are on the crystal's structure and ground state.", "The magnetic order is undecided, since the lowest states are too close to rank with confidence. DFT often gives a metal weak moments that the real one lacks, so this one's may not be real."]}, "run_times": {"this_property": ["Our DFT code, r²SCAN single point with Bader charges (32 atoms, 400 k-points, spin-polarised): 5.5 min on 16 vCPUs (AMD EPYC)."]}}